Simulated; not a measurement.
{"material": "amorphous B₇₀Si₁₆Al₁₄ oxide", "nominal_atomic_percent": {"Al": 5.43, "B": 27.13, "O": 61.24, "Si": 6.2}, "how_its_cells_were_made": "The learned potential PET-MAD-S 1.6 cooled 6 melts of about 98 atoms (starting temperature 3200 to 3800 K) at 87 to 100 K/ps, with its pressure corrected to DFT's, to 45% of their starting temperature, and then to 300 K in a few ps. VASP, in r²SCAN+rVV10 without spin, then relaxed each glass's atoms and volume at 0 K. Springs kept the hot anions from pairing. So fast a quench leaves more disorder than a real glass has, and the composition may really crystallise or unmix.", "cell": "Number 1 of 6. One cell's values scatter about the glass's.", "atoms_in_the_cell": {"Al": 5, "B": 27, "O": 60, "Si": 6}, "structure": {"method": "A learned potential's quench, last relaxed in r²SCAN+rVV10 by our DFT code.", "cubic_cell_side_angstrom": 10.71, "positions_angstrom": {"Al": [[1.58, 2.2, 5.48], [9.51, 7.63, 8.96], [5.67, 8.65, 10.09], [5.66, 10.62, 7.69], [0.55, 8.75, 6.66]], "B": [[7.62, 1.88, 7.66], [2.9, 3.19, 0.88], [2.21, 4.89, 5.36], [5.31, 3.32, 1.37], [8.93, 7.0, 6.45], [10.68, 4.86, 8.79], [6.56, 5.94, 10.24], [2.2, 7.78, 1.81], [5.35, 3.8, 6.08], [8.13, 5.41, 4.49], [7.89, 0.23, 3.82], [9.52, 2.89, 0.89], [0.47, 9.99, 9.12], [2.1, 3.43, 9.26], [6.6, 9.56, 2.15], [0.73, 3.68, 2.19], [3.69, 10.68, 5.6], [1.14, 5.95, 3.05], [3.06, 7.76, 7.5], [0.93, 0.56, 3.26], [0.4, 6.41, 5.28], [9.63, 0.69, 10.44], [9.89, 3.1, 7.03], [5.31, 7.67, 3.34], [9.91, 10.22, 4.57], [2.67, 9.75, 3.26], [8.17, 9.44, 0.17]], "O": [[0.08, 8.85, 8.37], [2.95, 7.92, 8.85], [9.88, 4.09, 7.93], [5.86, 2.83, 0.23], [4.18, 9.34, 10.66], [2.19, 8.32, 6.62], [5.8, 6.95, 9.86], [1.84, 10.54, 2.52], [0.99, 5.37, 5.88], [4.75, 10.22, 6.23], [3.18, 10.19, 4.44], [6.19, 2.94, 5.41], [7.18, 5.95, 0.78], [6.31, 9.51, 8.79], [1.07, 4.31, 9.39], [1.24, 1.69, 3.89], [10.38, 0.0, 3.38], [2.98, 1.15, 6.19], [7.99, 1.56, 4.15], [8.39, 3.45, 0.42], [7.58, 2.33, 8.93], [4.57, 3.3, 7.07], [2.87, 8.45, 2.82], [10.11, 3.48, 1.97], [1.73, 10.14, 9.58], [3.06, 5.87, 4.88], [0.09, 2.44, 6.36], [0.03, 9.98, 5.61], [10.21, 0.21, 9.3], [8.8, 8.43, 10.31], [2.53, 3.62, 5.4], [10.33, 7.27, 6.11], [1.65, 3.1, 1.4], [8.6, 0.02, 0.32], [5.42, 5.12, 5.75], [5.28, 6.59, 2.49], [6.05, 4.07, 2.26], [3.05, 3.31, 10.24], [8.54, 10.01, 4.6], [2.3, 2.67, 8.13], [10.31, 6.11, 9.11], [8.29, 6.22, 5.56], [8.48, 7.51, 7.56], [3.99, 3.12, 1.69], [6.79, 4.81, 9.47], [7.24, 10.63, 2.67], [8.47, 2.64, 6.71], [7.65, 5.93, 3.34], [10.1, 1.83, 0.27], [1.01, 4.61, 3.17], [5.09, 7.53, 4.67], [4.49, 1.02, 8.42], [7.02, 0.87, 7.1], [0.5, 6.77, 3.99], [1.91, 8.26, 0.58], [1.81, 6.49, 2.02], [8.47, 4.09, 4.59], [4.08, 6.96, 7.06], [5.69, 8.91, 2.9], [6.89, 9.16, 0.82]], "Si": [[7.75, 2.77, 5.14], [2.75, 8.95, 10.09], [6.55, 5.61, 2.21], [7.15, 3.36, 10.1], [3.67, 2.03, 7.54], [4.42, 6.39, 5.59]]}}, "density": {"method": "The volume that VASP's r²SCAN+rVV10 gave after the learned potential's quench.", "known_error": "It was 4% from the measured density (root mean square) in 45 oxide glasses and dense films.", "g_per_cm3": 2.1}, "thermal_conductivity": {"method": "Calculated by the harmonic theory of Allen and Feldman, in r²SCAN+rVV10 without spin, by our plane-wave PAW DFT code. That relaxed the cell's atoms again at its volume, to 0.003 eV/Å, and found its force constants by perturbation theory, at 500 eV and Γ. They were interpolated to 4×4×4 wavevectors, with the long-ranged forces of the Born charges. A mode's diffusivity sums its couplings to the others by the heat flux, and we gave that sum's delta function a Gaussian's standard deviation of 2 meV, which is four spacings of the lower half of the modes. The modes have Bose–Einstein statistics, and the structure is frozen at every temperature. Anharmonicity, the long free paths of sound waves, any electrons' heat and a film's interfaces are left out.", "known_error": "It usually reads low, and it failed its check on films. For about 55 bulk oxide glasses at room temperature, it gave a median 0.8 of the measured value, and 0.65 to 1.1 for eight in ten. About a quarter of those were measured as diffusivities, which we multiplied by our own heat capacities. For 19 oxide and nitride films the median was 0.8 too, but that range was 0.5 to 1.6, and it predicted the changes between one laboratory's films no better than assuming none. In–Zn and In–Ga–Zn oxides read 0.45 to 0.75, and no oxide of Hf or Zr could be checked. Other temperatures are nearly unchecked, and the cold values can be much lower still, as Si₃N₄'s was at 100 K.", "cautions": ["Some of these results are doubtful; see the notes after them."], "at_300_k_w_per_m_k": 0.694, "along_x_y_and_z_at_300_k_w_per_m_k": [0.689, 0.679, 0.713], "by_temperature_w_per_m_k": {"100 K": 0.339, "150 K": 0.458, "200 K": 0.553, "250 K": 0.63, "300 K": 0.694, "400 K": 0.792, "500 K": 0.862, "600 K": 0.913}, "notes_on_the_results": {"cautions": ["In this cell, some interpolated modes away from Γ are imaginary, and are left out."]}}, "dielectric_response": {"method": "Perturbation theory in r²SCAN+rVV10 by our DFT code, on a shifted 2×2×2 mesh, with the ions' part from the harmonic modes at Γ. One soft mode can dominate that part in a cell.", "known_error": "These weren't themselves checked against measurements. In 356 oxide cells both constants were a median 2% above those of a method in VASP, whose static constant erred by about 25% against measured oxides. That one was 1.6 to 1.8 times too high for five of nine films with much La or Zr, and only 0.4 to 0.6 of the four highest measured constants, those of Nb₂O₅, SrTa₂O₆, LaLuO₃ and a bismuth borate.", "electronic_dielectric_constant": 2.26, "static_dielectric_constant": 4.0, "mean_born_charges_e": {"Al": 2.72, "B": 2.28, "O": -1.58, "Si": 3.28}}, "run_times": ["r²SCAN+rVV10 relaxation, perturbation theory with a field and Allen–Feldman sums in our DFT code (98 atoms): 330 s on 16 vCPUs (AMD EPYC)."]}